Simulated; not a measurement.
{"formula": "ScAgGa", "space_group": "P6_3/mmc", "property": "Bader charges", "method": {"name": "r²SCAN, with Bader's analysis of the density", "program": "our DFT code", "known_error": "In our tests on over 100 crystals, our DFT code's and VASP's mean charges of an element differed by 0.01 e in the median, and by about 0.3 e at most, in perchlorates, where our DFT code's match a calculation with all the electrons."}, "notes": ["A Bader charge is not an oxidation state: in a salt it's usually smaller, and in an alloy it also counts how the atoms share the space.", "Our own script averages the atoms' charges, and gives any maximum of the density on a bond between two like atoms of a non-metal or metalloid to those atoms.", "Electrons between the atoms, as in an electride, count as an atom's unless the density has a maximum there."], "caution": "The crystal's structure or ground state is in some doubt; see the notes after the results.", "structure": {"cell": {"a": 4.467, "c": 6.381}, "sites": [["Sc", "2a", 0, 0, 0], ["Ag", "2c", "1/3", "2/3", 0.25], ["Ga", "2d", "1/3", "2/3", 0.75]], "relaxed_in": "r²SCAN", "starting_structure": "a calculated one from the Alexandria database"}, "values": {"mean_charges_e": {"Sc": 1.54, "Ag": -1.02, "Ga": -0.51}, "mean_basin_volumes_Å3": {"Sc": 11.9, "Ag": 23.1, "Ga": 20.1}}, "ground_state": {"method": "r²SCAN", "program": "our DFT code", "energy_above_hull_meV_per_atom": 28, "magnetic_order": "ferromagnetic", "kind_of_order_is_decided_in_this_method": false}, "notes_on_the_results": {"notes": ["The remaining notes are on the crystal's structure and ground state.", "The crystal lies 28 meV per atom above another structure of this formula, one built by analogy with a form of CeAgGa, in space group Imm2.", "The magnetic order is undecided, since the lowest states are too close to rank with confidence. DFT often gives a metal weak moments that the real one lacks, so this one's may not be real."]}, "run_times": {"this_property": ["Our DFT code, r²SCAN single point with Bader charges (6 atoms, 968 k-points, spin-polarised): 87 s on 4 vCPUs (Intel Xeon)."]}}